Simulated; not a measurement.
{"formula": "Pt2ZnAl", "space_group": "P4/mmm", "property": "orbital make-up of the electronic states", "method": {"name": "r²SCAN, with Löwdin's projections of the states", "program": "our DFT code", "known_error": "In our tests on 61 crystals, our DFT code and VASP agreed within 0.05 eV on a centre and 1 point on a share nine times in ten, but another choice of orbitals often changes a share by 10 to 60% of itself, and typically moves a centre by 0.1 eV, or by 0.3 for an early metal's d and 0.7 for a metal's p."}, "notes": ["Our DFT code projects the states on free atoms' orbitals, made orthogonal by Löwdin's method, and our own script averages over energy, so counts and shares are approximate.", "A shell's centre is the mean energy of the middle 80% of its filled states, over all its element's atoms, and its marks are the means around their 10% and 90% points. Its count includes its share of the bonds, so a formally empty shell has one too.", "In our tests against measurement (in arXiv:1505.05245 and arXiv:2007.11150), r²SCAN put the d states of Zn and Cd 1.6 to 3.2 eV too high.", "Energies are from the Fermi level, and states are counted down to −12 eV, or −17 for Zn 3d and Al 3p. A shell may have gaps between its marks, so its centre is a mean and needn't be a level. Weight in a distant band can pull a mark far out, and the centre too.", "Densities of states are of both spins, and are converged to about 5%, except beside narrow peaks and in dips. Those at the Fermi level are averaged over about 0.1 eV, so beside a steep edge they take in its tail.", "The rest of the states lies in shells that aren't named, such as most elements' outer s, or in no orbital, as between the atoms. Most metals' empty p shells aren't projected on, so their neighbours' counts and shares take in part of that weight.", "These states are calculated without spin–orbit coupling, which would split Pt 5d."], "caution": "The crystal's structure or ground state is in some doubt; see the notes after the results.", "values": {"filled_shells": {"Pt 5d": {"electrons_per_atom": 9.1, "centre_eV": -4.25, "lower_mark_eV": -6.8, "upper_mark_eV": -2.3}, "Zn 3d": {"electrons_per_atom": 10.0, "centre_eV": -7.97, "lower_mark_eV": -8.4, "upper_mark_eV": -6.6}, "Al 3p": {"electrons_per_atom": 2.4, "centre_eV": -5.22, "lower_mark_eV": -8.9, "upper_mark_eV": -1.0}}, "states_at_the_fermi_level_per_eV_per_atom": 0.21, "mean_states_per_eV_per_atom_in_ranges_from_the_fermi_level": {"−1.5 to 0 eV": 0.21, "−0.3 to 0 eV": 0.22, "0 to 0.3 eV": 0.23, "0 to 1.5 eV": 0.32}, "shares_at_the_fermi_level_percent": {"Pt 5d": 37, "Al 3p": 33, "Zn 3d": 1, "the rest": 28}, "states_at_the_fermi_level_per_eV_per_atom_of_its_element": {"Pt 5d": 0.16, "Zn 3d": 0.009, "Al 3p": 0.28}}, "structure": {"cell": {"a": 4.004, "c": 3.548}, "sites": [["Pt", "2e", 0, 0.5, 0.5], ["Zn", "1a", 0, 0, 0], ["Al", "1c", 0.5, 0.5, 0]], "relaxed_in": "r²SCAN", "starting_structure": "a calculated one from the Alexandria database"}, "ground_state": {"method": "r²SCAN", "program": "our DFT code", "energy_above_hull_meV_per_atom": 40, "magnetic_order": "none"}, "notes_on_the_results": {"notes": ["Within 1.5 eV of the Fermi level the density of states, per eV and atom and averaged over about 0.1 eV, is highest (0.55) at +0.55 eV. It stays above half of that from +0.33 to +1.18 eV. Within 1.5 eV of the Fermi level it is lowest (0.18) at −0.55 eV.", "The remaining notes are on the crystal's structure and ground state.", "Another structure of this formula, one from Alexandria in space group P4/mmm too but with its atoms arranged differently, lies 24 meV per atom below the crystal."]}, "run_times": {"this_property": ["Our DFT code, r²SCAN single point with density of states (4 atoms, 810 k-points, 4,864-point k-mesh for the density of states): 33 s on 4 vCPUs (Intel Xeon)."]}}